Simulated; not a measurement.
{"material": "amorphous B₅₀Y₃₂Al₁₈ oxide", "nominal_atomic_percent": {"Al": 7.2, "B": 20.0, "O": 60.0, "Y": 12.8}, "how_its_cells_were_made": "The learned potential PET-MAD-S 1.6 cooled 6 melts of about 100 atoms (starting temperature 3300 to 4100 K) at 91 to 110 K/ps, with its pressure corrected to DFT's, to 45% of their starting temperature, and then to 300 K in a few ps. VASP, in r²SCAN+rVV10 without spin, then relaxed each glass's atoms and volume at 0 K. Springs kept the hot anions from pairing. So fast a quench leaves more disorder than a real glass has, and the composition may really crystallise or unmix.", "cell": "Number 4 of 6. One cell's values scatter about the glass's.", "atoms_in_the_cell": {"Al": 8, "B": 20, "O": 60, "Y": 12}, "structure": {"method": "A learned potential's quench, last relaxed in r²SCAN+rVV10 by our DFT code.", "cubic_cell_side_angstrom": 10.51, "positions_angstrom": {"Al": [[8.66, 5.24, 5.4], [1.18, 3.22, 9.16], [0.61, 3.36, 5.96], [4.91, 1.3, 9.01], [3.38, 3.74, 7.51], [2.73, 6.79, 8.08], [2.4, 9.58, 2.5], [5.76, 10.48, 2.62]], "B": [[3.9, 4.45, 2.28], [10.49, 1.83, 3.95], [7.51, 1.91, 9.87], [4.84, 2.42, 6.11], [9.23, 10.29, 7.41], [0.78, 6.15, 5.33], [8.24, 1.23, 3.48], [4.58, 6.27, 9.73], [1.49, 7.17, 2.11], [9.6, 8.26, 1.74], [4.21, 9.24, 7.8], [5.34, 8.35, 4.83], [10.1, 5.1, 10.12], [6.35, 2.35, 4.11], [1.85, 1.22, 0.93], [3.92, 3.41, 10.36], [8.1, 6.56, 2.81], [2.38, 0.18, 8.4], [9.05, 3.13, 9.92], [5.54, 0.06, 5.77]], "O": [[5.44, 1.71, 3.34], [3.25, 6.44, 9.7], [7.3, 6.5, 1.72], [9.25, 4.2, 0.37], [4.17, 7.88, 7.75], [4.01, 10.2, 2.83], [8.71, 1.76, 0.04], [6.68, 0.96, 9.49], [2.55, 1.88, 1.84], [7.68, 2.44, 3.77], [3.02, 9.88, 7.41], [7.51, 5.04, 6.73], [3.17, 0.9, 9.2], [5.01, 2.56, 7.57], [3.09, 3.82, 3.21], [3.64, 4.22, 0.94], [4.92, 7.07, 4.96], [0.96, 1.96, 4.95], [8.94, 9.58, 8.6], [5.89, 9.5, 1.17], [1.06, 1.98, 0.04], [1.2, 7.53, 7.69], [3.7, 3.23, 5.74], [9.46, 0.87, 4.05], [9.04, 9.0, 0.77], [6.05, 2.89, 5.37], [0.46, 8.03, 1.71], [6.84, 0.28, 5.71], [8.12, 5.67, 3.81], [7.61, 7.75, 6.1], [7.56, 0.2, 2.92], [5.19, 9.97, 8.4], [5.34, 5.36, 8.99], [1.59, 3.25, 7.42], [9.91, 3.09, 8.85], [8.99, 1.06, 7.29], [8.93, 7.76, 2.9], [1.04, 0.06, 8.39], [10.48, 2.63, 2.89], [9.77, 9.46, 6.39], [4.54, 1.03, 5.78], [0.91, 4.77, 10.11], [10.0, 6.4, 5.75], [1.21, 4.84, 5.19], [1.33, 5.89, 2.39], [2.72, 7.85, 2.22], [4.96, 9.3, 5.74], [4.9, 2.52, 10.35], [1.58, 10.38, 1.04], [1.69, 7.12, 5.02], [3.4, 5.47, 7.04], [7.31, 7.3, 8.76], [4.65, 5.46, 2.74], [7.56, 3.23, 9.37], [3.05, 3.56, 9.29], [1.76, 10.07, 4.05], [5.39, 7.07, 0.03], [9.47, 6.12, 9.53], [9.41, 3.65, 5.78], [6.09, 8.78, 3.75]], "Y": [[7.25, 5.62, 10.18], [10.26, 0.06, 10.15], [5.08, 7.55, 2.07], [1.42, 9.12, 6.03], [3.13, 1.55, 3.96], [9.32, 7.46, 7.7], [6.02, 6.59, 7.07], [6.88, 9.15, 9.86], [7.78, 2.79, 6.98], [8.21, 9.23, 4.71], [1.25, 3.85, 1.73], [3.34, 5.47, 4.73]]}}, "density": {"method": "The volume that VASP's r²SCAN+rVV10 gave after the learned potential's quench.", "known_error": "It was 4% from the measured density (root mean square) in 45 oxide glasses and dense films.", "g_per_cm3": 3.52}, "thermal_conductivity": {"method": "Calculated by the harmonic theory of Allen and Feldman, in r²SCAN+rVV10 without spin, by our plane-wave PAW DFT code. That relaxed the cell's atoms again at its volume, to 0.003 eV/Å, and found its force constants by perturbation theory, at 500 eV and Γ. They were interpolated to 4×4×4 wavevectors, with the long-ranged forces of the Born charges. A mode's diffusivity sums its couplings to the others by the heat flux, and we gave that sum's delta function a Gaussian's standard deviation of 1.5 meV, which is four spacings of the lower half of the modes. The modes have Bose–Einstein statistics, and the structure is frozen at every temperature. Anharmonicity, the long free paths of sound waves, any electrons' heat and a film's interfaces are left out.", "known_error": "It usually reads low, and it failed its check on films. For about 55 bulk oxide glasses at room temperature, it gave a median 0.8 of the measured value, and 0.65 to 1.1 for eight in ten. About a quarter of those were measured as diffusivities, which we multiplied by our own heat capacities. For 19 oxide and nitride films the median was 0.8 too, but that range was 0.5 to 1.6, and it predicted the changes between one laboratory's films no better than assuming none. In–Zn and In–Ga–Zn oxides read 0.45 to 0.75, and no oxide of Hf or Zr could be checked. Other temperatures are nearly unchecked, and the cold values can be much lower still, as Si₃N₄'s was at 100 K.", "at_300_k_w_per_m_k": 0.703, "along_x_y_and_z_at_300_k_w_per_m_k": [0.772, 0.713, 0.624], "by_temperature_w_per_m_k": {"100 K": 0.377, "150 K": 0.509, "200 K": 0.597, "250 K": 0.659, "300 K": 0.703, "400 K": 0.762, "500 K": 0.798, "600 K": 0.822}}, "dielectric_response": {"method": "Perturbation theory in r²SCAN+rVV10 by our DFT code, on a shifted 2×2×2 mesh, with the ions' part from the harmonic modes at Γ. One soft mode can dominate that part in a cell.", "known_error": "These weren't themselves checked against measurements. In 356 oxide cells both constants were a median 2% above those of a method in VASP, whose static constant erred by about 25% against measured oxides. That one was 1.6 to 1.8 times too high for five of nine films with much La or Zr, and only 0.4 to 0.6 of the four highest measured constants, those of Nb₂O₅, SrTa₂O₆, LaLuO₃ and a bismuth borate.", "electronic_dielectric_constant": 2.96, "static_dielectric_constant": 9.4, "mean_born_charges_e": {"Al": 2.84, "B": 2.21, "O": -1.85, "Y": 3.66}}, "run_times": ["r²SCAN+rVV10 relaxation, perturbation theory with a field and Allen–Feldman sums in our DFT code (100 atoms): 669 s on 16 vCPUs (AMD EPYC)."]}